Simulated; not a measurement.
{"series": "added H (3 for each (1×1) cell), on bare (110) faces of the class: compound semiconductor", "what_changes": "the material, and with it the slab's cell and thickness", "about": "These values are gathered from the members' own records, and the series may have further members that aren't given here. A pair of members is compared in the methods that have both. The methods disagree on it if two put it in opposite orders, each by more than any stated margin, and it's otherwise too close to tell if one is within that margin. Signs are counted likewise. A percentage is null where the mean size is within the margin. Agreement between methods doesn't show that they're right.", "quantities": [{"quantity": "the mean energy of 1/2 H₂(g) → H(surface), in eV", "methods_and_checks": ["r²SCAN+rVV10, on the lowest structures that a search on learned potentials and DFT's relaxations found. A mean or a change counts from the starting surface. RPBE, rev-vdW-DF2 and HSE06 are single points on the r²SCAN+rVV10 structures and lattice, and of those only rev-vdW-DF2 has dispersion. The cell keeps the untreated lattice, so a modified layer can be strained. Energies have no zero-point, thermal or spin–orbit terms, and none is a barrier. Against measurements, r²SCAN+rVV10 overbound atoms on metals by a mean 12% of their bonds (28% for halogens), where RPBE erred by 5%, and its shifts of levels were off by 38%. Both missed our marks. No binding energy was checked on a semiconductor."], "members": [{"member": "bare GaAs(110), at 13.3 per nm²", "note": "Back bonds broken in the cell: 3. Added atoms that lie beneath a neighbour: 1. Atoms other than H, N, O, S and halogens that lie over 1.2 Å from the starting places that they best match: 1 As (up to 2.3 Å; 1 lifted by over 1.5 Å, and at most 2.1) and 1 Ga (up to 2.3 Å; 1 lifted by over 1.5 Å, and at most 2.2).", "r²SCAN+rVV10": 0.01, "RPBE": 0.14, "rev-vdW-DF2": 0.07, "HSE06": 0.02}, {"member": "bare InP(110), at 12.2 per nm²", "note": "Back bonds broken in the cell: 3. Added atoms that lie beneath a neighbour: 1. Atoms other than H, N, O, S and halogens that lie over 1.2 Å from the starting places that they best match: 1 In (up to 2.3 Å; 1 lifted by over 1.5 Å, and at most 2.2) and 1 P (up to 2.3 Å; 1 lifted by over 1.5 Å, and at most 2.2).", "r²SCAN+rVV10": -0.04, "RPBE": 0.06, "rev-vdW-DF2": 0.0, "HSE06": -0.04}], "agreement": {"margin": 0.03, "all methods": {"on_each_member's_sign": {"agree": 0, "disagree": 1, "too_close_to_tell": 1}, "on_each_pair's_order": {"agree": 1, "disagree": 0}}, "RPBE against r²SCAN+rVV10": {"on_each_member's_sign": {"agree": 0, "disagree": 1, "too_close_to_tell": 1}, "on_each_pair's_order": {"agree": 1, "disagree": 0}, "mean_difference": 0.115, "mean_absolute_difference_as_percent_of_the_mean_size": null, "mean_absolute_difference_in_changes_between_members_as_percent_of_their_mean_size": 60.0}, "rev-vdW-DF2 against r²SCAN+rVV10": {"on_each_member's_sign": {"agree": 0, "disagree": 0, "too_close_to_tell": 2}, "on_each_pair's_order": {"agree": 1, "disagree": 0}, "mean_difference": 0.05, "mean_absolute_difference_as_percent_of_the_mean_size": null, "mean_absolute_difference_in_changes_between_members_as_percent_of_their_mean_size": 40.0}, "HSE06 against r²SCAN+rVV10": {"on_each_member's_sign": {"agree": 1, "disagree": 0, "too_close_to_tell": 1}, "on_each_pair's_order": {"agree": 1, "disagree": 0}, "mean_difference": 0.005, "mean_absolute_difference_as_percent_of_the_mean_size": null, "mean_absolute_difference_in_changes_between_members_as_percent_of_their_mean_size": 20.0}}}, {"quantity": "the rise of the vacuum level over the slab's inside, in eV", "methods_and_checks": ["r²SCAN+rVV10, on the lowest structures that a search on learned potentials and DFT's relaxations found. A mean or a change counts from the starting surface. RPBE, rev-vdW-DF2 and HSE06 are single points on the r²SCAN+rVV10 structures and lattice, and of those only rev-vdW-DF2 has dispersion. The cell keeps the untreated lattice, so a modified layer can be strained. Energies have no zero-point, thermal or spin–orbit terms, and none is a barrier. Against measurements, r²SCAN+rVV10 overbound atoms on metals by a mean 12% of their bonds (28% for halogens), where RPBE erred by 5%, and its shifts of levels were off by 38%. Both missed our marks. No binding energy was checked on a semiconductor. A rebuilt layer's shift of levels depends on the structure that its search ended in, which all the methods share. In 76 such layers a second search moved it by a mean 22% (0.24 eV) in r²SCAN+rVV10, and by up to 2 eV, with a change of sign. It moved 78 plain overlayers' shifts by a mean 4%, and seven of those by 0.05 to 0.5 eV."], "members": [{"member": "bare GaAs(110), at 13.3 per nm²", "r²SCAN+rVV10": -0.57, "RPBE": -0.44, "rev-vdW-DF2": -0.47, "HSE06": -0.52}, {"member": "bare InP(110), at 12.2 per nm²", "r²SCAN+rVV10": -0.51, "RPBE": -0.42, "rev-vdW-DF2": -0.45, "HSE06": -0.46}], "agreement": {"margin": 0.03, "all methods": {"on_each_member's_sign": {"agree": 2, "disagree": 0}, "on_each_pair's_order": {"agree": 0, "disagree": 0, "too_close_to_tell": 1}}, "RPBE against r²SCAN+rVV10": {"on_each_member's_sign": {"agree": 2, "disagree": 0}, "on_each_pair's_order": {"agree": 0, "disagree": 0, "too_close_to_tell": 1}, "mean_difference": 0.11, "mean_absolute_difference_as_percent_of_the_mean_size": 20.4, "mean_absolute_difference_in_changes_between_members_as_percent_of_their_mean_size": 66.7}, "rev-vdW-DF2 against r²SCAN+rVV10": {"on_each_member's_sign": {"agree": 2, "disagree": 0}, "on_each_pair's_order": {"agree": 0, "disagree": 0, "too_close_to_tell": 1}, "mean_difference": 0.08, "mean_absolute_difference_as_percent_of_the_mean_size": 14.8, "mean_absolute_difference_in_changes_between_members_as_percent_of_their_mean_size": 66.7}, "HSE06 against r²SCAN+rVV10": {"on_each_member's_sign": {"agree": 2, "disagree": 0}, "on_each_pair's_order": {"agree": 1, "disagree": 0}, "mean_difference": 0.05, "mean_absolute_difference_as_percent_of_the_mean_size": 9.3, "mean_absolute_difference_in_changes_between_members_as_percent_of_their_mean_size": 0.0}}}]}